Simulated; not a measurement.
{"what": "Modifying a surface, as before an etch: added HBr, on bare rutile GeO₂(110)", "coverage": "9 HBr molecules in the cell, which is 8.4 per nm², or 3/2 for each (1×1) cell of the unreconstructed face", "series": "The coverage changes, through 1, 2, 3, 4, 6 and 9 in the cell.", "method": "Plane-wave PAW DFT in our DFT code, with a smooth cutoff centred on 570 eV, a Γ-centred 2×2 mesh, a dipole correction, and Gaussian smearing of 0.02 eV, extrapolated to zero. Slabs and gases were relaxed in r²SCAN+rVV10. RPBE, rev-vdW-DF2 and HSE06 are single points on the r²SCAN+rVV10 structures and lattice, and of those only rev-vdW-DF2 has dispersion. The cell keeps the untreated lattice, so a modified layer can be strained. Energies have no zero-point, thermal or spin–orbit terms, and none is a barrier. Each slab's energy had a search for lower electronic states, spin-polarised ones included (a lighter one in HSE06). Each gas is the lowest of a few shapes, in each functional's own lowest spin, which needn't be the measured ground state.", "starting_surface": "Ge₄₈O₉₆, over 107.1 Å². The slab was cut from the bulk crystal, with 4 trilayers, of which the lowest 2 are held. Its back is bare and relaxed. Binding on this face changes with the number of layers. On the bare slab, split water is bound about 0.1 eV (7%) more weakly than with five or six.", "search": "Basin hopping with short anneals, on the learned potentials PET-MAD-XS and PET-MAD-S (1.6), which have no spin, tried 21,755 structures, with the added atoms on the surface, in its bonds and beneath it. The lowest structures with other added elements were also tried here, first on a learned potential. The surface's own atoms could move, but none was added or lost. A structure didn't count if a molecule had come off (but for a hydride that hydrogen bonds hold), if two like added atoms had bonded, if one lay among the held atoms, or if it stood over 6 Å above the starting top. DFT calculated 16 of them and relaxed 7, with PET-MAD-S choosing the optimiser's steps. The lowest in this cell needn't be the real surface's form, nor one that it can reach.", "known_errors": "This surface's values haven't been checked against measurements. On elemental metals, r²SCAN+rVV10 overbound 14 measured adatoms by a mean 12% of their bonds (0.41 eV), and RPBE erred by 5%. Against nine measured enthalpies of reactions among main-group gases, the bare electronic energies were off by a mean 2% (0.16 eV) in r²SCAN+rVV10, 8% in RPBE, 5% in rev-vdW-DF2 and 2% in HSE06. Against four of tungsten's fluorides, which also lack spin–orbit coupling, r²SCAN+rVV10 overbound by a mean 7% (0.9 eV). Removal energies haven't been checked against measurements, and aren't etch rates. They can jump by several eV between coverages, with how well the hole heals. Of about 1,600 whose remaining atoms another calculation also reached, a fifth were over 10% lower with the rest in its lowest known form. RPBE's removal energies can be far below the others'. In one test each on Si, TiN and HfO₂, relaxing the slabs in RPBE at its own volume raised them by 1, 5 and 19% (up to 0.65 eV), which closed under a fifth of that difference. A second search, twice as hard and from another seed, ended over 0.05 eV a cell above or below the first in 3 of 78 plain overlayers, and in 33 of 76 rebuilt layers. Those 33 differed by a median 3% of the mean reaction energy (0.04 eV), and four by over 10%. On the same structures and one k-point, VASP differed from our DFT code by a mean 0.7% in both 173 reaction energies (0.01 eV) and 100 removal energies (0.03 eV). Lower structures can still have been missed. A rebuilt layer's shift of levels depends on the structure that its search ended in, which all the methods share. In 76 such layers a second search moved it by a mean 22% (0.24 eV) in r²SCAN+rVV10, and by up to 2 eV, with a change of sign. It moved 78 plain overlayers' shifts by a mean 4%, and seven of those by 0.05 to 0.5 eV.", "lowest_structure_in_r²SCAN+rVV10": "Back bonds broken in the cell: 15. Added atoms that lie beneath a neighbour, other than H on N, O or a halogen: 0. Atoms other than H, N, O, S and halogens that lie over 1.2 Å from the starting places that they best match: 3 Ge (up to 4.5 Å; 3 lifted by over 1.5 Å, and at most 3.3). Still whole: 0 of the 9 HBr. New bonds among the surface's own atoms: 3 Ge–O.", "reaction_energies_eV (negative is downhill)": [{"reaction": "HBr(g) → HBr(surface, split or whole)", "mean_from_the_starting_surface": {"r²SCAN+rVV10": -0.95, "RPBE": -0.45, "rev-vdW-DF2": -0.86, "HSE06": -0.72}, "methods_on_its_sign": "they agree", "mean_from_6_to_9_in_the_cell": {"r²SCAN+rVV10": -0.47, "RPBE": -0.76, "rev-vdW-DF2": -0.58, "HSE06": -0.52}}], "taking_off_an_atom": {"about": "The energy to take one atom of the surface into the gas, alone or with ligands from within 5 Å. PET-MAD-S ranked up to 12 unlike atoms that have enough within that reach, mostly with only their own and the nearest others, and DFT relaxed what the easiest of those left behind. That had no further search, so each value is an upper bound on its reaction's energy in this cell. A lone atom was taken from a modified site. Bonds and moves are net changes, since a like atom can drop into the hole. Only these products were tried.", "from_this_surface": [{"leaves_as": "GeBr₄(g)", "its_unpaired_electrons_in_r²SCAN+rVV10": 0, "energy_eV": {"r²SCAN+rVV10": 1.37, "RPBE": -0.94, "rev-vdW-DF2": 1.08, "HSE06": 0.09}, "methods_on_the_sign": "they disagree, though the two with dispersion agree", "bonds_cut": {"Ge–O": 1, "Ge–Br": 1}, "net_bonds_gained_by_the_rest": {"Ge–O": 1}, "its_ligands": "It had 3 of its 4 ligands, and took 1 from other atoms.", "atoms_tried": 3, "largest_move_of_the_rest_Å": 2.7}, {"leaves_as": "H₂O(g)", "its_unpaired_electrons_in_r²SCAN+rVV10": 0, "energy_eV": {"r²SCAN+rVV10": 1.3, "RPBE": 0.01, "rev-vdW-DF2": 0.98, "HSE06": 0.71}, "methods_on_the_sign": "too near zero to tell", "bonds_cut": {"Ge–O": 2, "O–H": 1}, "its_ligands": "It had 1 of its 2 ligands, and took 1 from other atoms.", "atoms_tried": 12, "largest_move_of_the_rest_Å": 1.17}]}, "the_modified_layer": {"about": "All in r²SCAN+rVV10, as means over each group. For the surface's own atoms, two numbers are the values before and after the modification. Bonds are judged by distance. A back bond joins two of the starting surface's atoms, other than H and terminal groups, and counts as broken once it's 25% longer or another atom has gone into it. ICOHP (more negative for a stronger covalent bond, and not a bond energy) and the bond order ICOBI come from our DFT code's own, still provisional projection, and compare only between bonds of the same elements. Bader's charges are left out where their basins are in doubt. Löwdin's depend on the projection, and show only trends.", "added_atoms": [{"atoms": "9 Br, bonded to 1 Ge", "height_over_those_Å": 0.76, "Bader_charge_e": -0.39, "Löwdin_charge_e": -0.12, "Br–Ge": {"length_Å": 2.277, "ICOHP_eV": -6.25, "ICOBI": 0.92}}, {"atoms": "9 H, bonded to 1 O", "height_over_those_Å": 0.03, "Bader_charge_e": 0.63, "Löwdin_charge_e": 0.4, "H–O": {"length_Å": 0.98, "ICOHP_eV": -9.14, "ICOBI": 0.74}}], "lowest_and_highest_added_atom_over_the_starting_top_Å": [-2.53, 3.17], "mean_distance_to_the_nearest_like_added_atom_Å": {"H": 2.34, "Br": 3.51}, "the_surface's_atoms": [{"atoms": "3 lifted Ge, bonded to 3 Br of the added atoms", "rise_Å": 3.3, "Bader_charge_e": [2.52, 1.8], "change_of_Löwdin_charge_e": -0.63, "back_bonds_an_atom": {"before": 5.0, "kept": 0.0, "broken": 5.0, "new": {"O": 1.0}}}, {"atoms": "9 O, bonded to 1 H of the added atoms", "rise_Å": 0.03, "Bader_charge_e": [-1.26, -1.26], "change_of_Löwdin_charge_e": 0.05, "back_bonds_an_atom": {"before": 2.8, "kept": 2.0, "broken": 0.8}, "kept_back_bonds": {"to": "Ge", "length_Å": [1.883, 1.942], "ICOHP_eV": [-5.88, -4.99], "ICOBI": [0.555, 0.473]}}], "broken_back_bonds_in_the_cell": 15}, "levels_eV": {"about": "The edges are the highest filled and lowest empty levels on the mesh, from the vacuum over the top face. The whole slab's are often states of its untreated back, so the upper half's take only levels with a third or more of their weight above about the starting slab's middle, and can jump by 1 eV or more as a level crosses that share. They are a thin slab's, which may be surface states, and aren't the bulk's ionisation energy or electron affinity.", "edges": {"r²SCAN+rVV10": {"before": {"whole_slab": [-8.27, -5.98], "upper_half": [-8.28, -5.98]}, "after": {"whole_slab": [-6.73, -4.34], "upper_half": [-7.07, -3.92]}}, "HSE06": {"before": {"whole_slab": [-9.12, -5.65], "upper_half": [-9.13, -5.65]}, "after": {"whole_slab": [-7.55, -3.97], "upper_half": [-7.75, -3.56]}}}, "rise_of_the_vacuum_level_over_the_held_atoms'_potential": {"r²SCAN+rVV10": -1.52, "RPBE": -1.41, "rev-vdW-DF2": -1.49, "HSE06": -1.55}}, "other_structures": {"others_that_r²SCAN+rVV10_relaxed_to_within_0.01_to_0.2_eV_a_cell": 0, "some_with_other_sites_or_bonds (which needn't be the next lowest)": [{"r²SCAN+rVV10_energy_above_this_one_eV_a_cell": 0.3, "added_atoms": "6 H bonded to 1 O; 5 Br bonded to 1 Ge; 3 Br bonded to 1 H; 3 H bonded to 1 Br; 1 Br held by hydrogen bonds alone. Broken bonds of the surface's own: 0."}]}, "structure": {"about": "Relaxed in r²SCAN+rVV10, in Cartesian Å, and without its 78 deepest atoms.", "cell": [[10.619, 0.0, 0.0], [3.333, 10.083, 0.0], [0.0, 0.0, 31.0]], "added": ["Br 10.45 7.22 17.10", "Br 5.41 4.64 17.01", "Br 0.60 1.29 16.86", "Br 4.22 1.23 16.54", "Br 8.93 4.20 16.40", "Br 3.24 7.87 16.36", "Br 7.85 0.61 16.25", "Br 7.07 7.71 16.14", "Br 2.08 4.45 16.06", "H 5.27 2.49 14.30", "H 4.03 9.22 14.29", "H 9.72 4.30 13.63", "H 5.27 6.46 12.86", "H 9.81 9.83 12.67", "H 11.03 2.97 12.27", "H 5.30 1.18 12.11", "H 11.24 5.30 12.10", "H 4.76 8.08 11.40"], "others": ["Ge 11.73 8.53 15.79", "Ge 7.12 5.46 15.77", "Ge 2.32 2.22 15.72", "O 11.59 8.33 14.04", "O 6.95 5.16 14.04", "O 2.33 1.82 14.00", "O 4.75 3.26 14.00", "O 3.46 9.95 13.97", "O 9.38 6.57 13.92", "O 6.97 2.66 12.94", "O 8.50 0.62 12.90", "O 5.71 9.50 12.89", "O 9.27 9.04 12.88", "O 9.12 4.18 12.87", "O 2.56 4.19 12.87", "O 4.75 5.63 12.84", "O 3.19 7.61 12.83", "O 10.63 2.24 12.79", "O 7.08 7.46 12.79", "Ge 10.42 7.47 12.77", "Ge 8.13 6.01 12.74", "Ge 5.94 4.11 12.72", "Ge 1.23 0.77 12.69", "Ge 12.81 9.18 12.69", "O 4.52 0.99 12.68", "Ge 3.46 2.66 12.68", "O 11.62 6.02 12.66", "Ge 8.67 2.34 12.52", "Ge 2.89 5.89 12.47", "Ge 7.40 9.18 12.47", "O 11.54 8.42 11.55", "O 7.02 5.05 11.55", "O 2.27 1.78 11.52", "O 4.72 3.34 11.49", "O 3.42 9.96 11.48", "O 9.33 6.68 11.45", "O 8.77 2.51 10.73", "O 11.11 4.19 10.68", "O 5.16 7.55 10.68", "O 7.48 9.24 10.67", "O 2.86 5.87 10.67", "O 6.44 0.84 10.66", "Ge 11.61 8.40 9.62", "Ge 6.98 5.05 9.61", "Ge 2.32 1.70 9.60", "Ge 4.66 3.36 9.59", "Ge 9.31 6.71 9.59", "Ge 3.33 10.07 9.59", "O 8.76 0.12 9.58", "O 11.07 1.80 9.57", "O 5.11 5.19 9.56", "O 2.87 8.25 9.56", "O 5.22 9.95 9.56", "O 4.17 1.55 9.56", "O 2.80 3.50 9.56", "O 6.52 3.25 9.56", "O 7.42 6.86 9.56", "O 11.18 6.59 9.55", "O 8.82 4.91 9.54", "O 9.75 8.53 9.54", "Ge 7.60 1.66 9.50", "Ge 9.97 3.38 9.49", "Ge 12.24 5.00 9.47", "Ge 5.35 0.03 9.46", "Ge 6.33 8.41 9.42", "Ge 3.97 6.71 9.42"]}, "run_times": ["r²SCAN+rVV10 relaxation of the starting surface in our DFT code, with other functionals' single points (144 atoms): 1,311 s on 16 vCPUs (Intel Xeon).", "r²SCAN+rVV10 relaxations of a gas in our DFT code, with other functionals' single points, 3 runs (2 to 5 atoms): 87 to 800 s each on 8 vCPUs (AMD EPYC).", "relaxations with the treatment undone, on the learned potential PET-MAD-S (1.6): 30 s on 16 vCPUs (Intel Xeon 6975P-C).", "HSE06 single points in our DFT code, from r²SCAN+rVV10's states, 2 runs (144 to 162 atoms): 51 to 113 s each on one H100.", "basin hopping on the learned potentials PET-MAD-XS and PET-MAD-S (1.6), 2 runs (162 atoms): 5,871 to 7,754 s each on 16 vCPUs (AMD EPYC).", "r²SCAN+rVV10 relaxations of a coverage's candidates in our DFT code, with other functionals' single points (162 atoms): 5,080 s on 16 vCPUs (AMD EPYC 9755).", "relaxations with a learned potential, and not DFT (162 atoms): 4 s on one shared H100.", "r²SCAN+rVV10 relaxations of the surfaces that products leave behind, in our DFT code, with other functionals' single points (157 atoms): 2,765 s on 16 vCPUs (AMD EPYC 9755)."]}